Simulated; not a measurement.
{"formula": "Ca2Pt2Au", "space_group": "C2/c", "property": "relaxed structure and formation energy", "method": {"name": "r²SCAN", "program": "our DFT code", "known_error": "On alloys and other crystals with few anions or none in our tests, it missed measured formation enthalpies by 0.05 eV per atom and volumes by 1.5% on average. Its competing phases and elements may have used any of our builds. Put on one zero, their energies agreed within 0.13 meV per atom in nine of ten, but about one magnetic run in fifty ended in another state."}, "notes": ["A learned potential took the relaxation's first steps, and DFT finished it. No distortion of lower symmetry was looked for, except any that an order of spins or orbitals brings, so the crystal may be unstable against one.", "The values with spin–orbit coupling rest on a further run, with no atom moved. All the others leave it out. In our tests on six compounds, our DFT code and VASP differed by 0.01 eV per atom on average in the coupling's effect on the formation energy.", "The hull is built from a list of measured and predicted phases of these elements, in the same method. Most of those were relaxed by a learned potential and then loosely by DFT, which in a few left the potential's cell as it was.", "In our tests the cohesive energies of 22 transition metals missed by 0.4 eV per atom on average, and a compound carries its elements' errors in proportion.", "The states at the Fermi level are averaged over about 0.1 eV.", "The formation energy is relative to fcc Ca, fcc Pt and fcc Au.", "Our list of phases has no other structure of this formula, so none was compared."], "structure": {"cell": {"a": 9.715, "b": 5.511, "c": 8.272, "beta": 106.23}, "sites": [["Ca", "8f", 0.1511, 0.1432, 0.1517], ["Pt", "8f", 0.1323, 0.364, 0.5041], ["Au", "4e", 0, 0.6849, 0.25]], "relaxed_in": "r²SCAN", "before_relaxation": {"source": "a calculated one from the Alexandria database", "space_group": "C2/c", "cell": {"a": 9.823, "b": 5.542, "c": 8.329, "beta": 106.17}, "sites": [["Ca", "8f", 0.1509, 0.1443, 0.1516], ["Pt", "8f", 0.1326, 0.3626, 0.5039], ["Au", "4e", 0, 0.6859, 0.25]]}}, "values": {"formation_energy_eV_per_atom": -0.922, "energy_above_hull_meV_per_atom": 34, "cohesive_energy_eV_per_atom": 4.71, "band_gap_eV": 0.0, "states_at_fermi_level_per_eV_per_atom": 0.26, "unenhanced_sommerfeld_coefficient_mJ_per_K2_per_mol_of_atoms": 0.62, "density_g_per_cm3": 10.42, "volume_Å3_per_atom": 21.26, "magnetic_order": "none", "formation_energy_with_spin_orbit_eV_per_atom": -0.893, "band_gap_with_spin_orbit_eV": 0.0, "states_at_fermi_level_with_spin_orbit_per_eV_per_atom": 0.3, "dimensions_of_bonding": 3, "is_polar": false, "nearest_neighbours_Å": {"Pt–Pt": 2.63, "Pt–Au": 2.71, "Ca–Pt": 2.96}, "neighbours": {"Ca": "6 Pt at 2.96 to 3.21 Å, 4 Au at 3.14 to 3.52 Å and 5 Ca at 3.49 to 3.75 Å", "Pt": "2 Pt at 2.63 and 2.96 Å, 2 Au at 2.71 and 2.77 Å and 6 Ca at 2.96 to 3.21 Å", "Au": "4 Pt (2 at 2.71 and 2 at 2.77 Å) and 6 Ca (2 at 3.14, 2 at 3.27 and 2 at 3.37 Å)"}, "lowest_mixture_of_other_formulas": [{"formula": "CaPt2", "space_group": "Fd-3m", "share_of_atoms": 0.6, "formation_energy_eV_per_atom": -1.024, "structure_is_from": "the Materials Project"}, {"formula": "CaAu", "space_group": "P2_1/m", "share_of_atoms": 0.4, "formation_energy_eV_per_atom": -0.853, "structure_is_by_analogy": true}], "energy_above_that_mixture_meV_per_atom": 34}, "notes_on_the_results": {"notes": ["No lower state came from starting with parallel spins.", "Its electrons could fill whole bands, but these overlap the next by at least 1.63 eV."]}, "run_times": {"relaxation_and_ground_state": ["The learned potential PET-MAD, first guess at the structure, which DFT may not use (10 atoms): 11 s on 4 vCPUs (AMD EPYC).", "Our DFT code, r²SCAN single point, 2 runs (10 atoms): 9 s (48 k-points, spin-polarised) and 11 s (192 k-points, light settings) on 4 vCPUs (AMD EPYC).", "Our DFT code, r²SCAN single point, 3 runs (10 atoms): from 11 s (192 k-points, spin-polarised, light settings) to 13 s (405 k-points) on 16 vCPUs (AMD EPYC), summing to 36 s.", "Our DFT code, r²SCAN relaxation (10 atoms, 192 k-points, 5 steps): 15 s on 16 vCPUs (AMD EPYC).", "Our DFT code, r²SCAN single point with band energies (10 atoms, 240 k-points, bands at 297 k-points): 20 s on 16 vCPUs (AMD EPYC).", "Our DFT code, r²SCAN single point with density of states (10 atoms, 98 k-points, 784-point k-mesh for the density of states): 17 s on 16 vCPUs (AMD EPYC).", "Our DFT code, r²SCAN+SOC single point with density of states (10 atoms, 98 k-points, 784-point k-mesh for the density of states): 49 s on 16 vCPUs (AMD EPYC).", "Together these used 39 vCPU-minutes."]}}